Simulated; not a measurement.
{"formula": "TbCd2", "space_group": "P6/mmm", "property": "vacancy", "of": {"defect": "Tb vacancy", "charge": 0}, "method": {"name": "r²SCAN supercell, relaxed in a fixed cell", "program": "our DFT code", "known_error": "In 25 pure metals the vacancy's energy was 0.3 eV from the measured one on average and up to 1.1 eV off; no alloy or metallic compound was checked, and of magnetic compounds only two oxides, whose O vacancies were 0.3 and 0.9 eV too high."}, "notes": ["It is in a ferromagnetic supercell of 48 atoms that repeats every 9.8 Å.", "The 4f electrons of Tb are held in the core, so their moments are left out, and their number can't change beside a vacancy.", "In the compound the chemical potential of Tb is at most its element's, and wherever it is lower, the vacancy costs less by as much.", "The remaining notes are on the crystal's structure and ground state.", "Tb is calculated as trivalent, with its 4f electrons held in the core, so their moment and levels are left out. Its PAW file is pslibrary's, regenerated with an added f projector that was set by agreement with VASP."], "caution": "The crystal's structure or ground state is in some doubt; see the notes after the results.", "values": {"formation_energy_with_its_atom_put_in_its_element_eV": 2.15, "the_same_with_no_atom_moved_eV": 2.24, "element_as": "hcp Tb (space group P6_3/mmc; taken without spin, though weak 5d moments would lower that metal by about 20 meV per atom in r²SCAN with 4f frozen)", "change_of_net_moment_without_4f_moments_muB": -1.1}, "structure": {"cell": {"a": 4.907, "c": 3.49}, "sites": [["Tb", "1a", 0, 0, 0], ["Cd", "2d", "1/3", "2/3", 0.5]], "relaxed_in": "r²SCAN", "starting_structure": "a measured one from the Crystallography Open Database"}, "ground_state": {"method": "r²SCAN", "program": "our DFT code", "energy_above_hull_meV_per_atom": 0, "magnetic_order_without_4f_moments": "ferromagnetic", "kind_of_order_is_decided_in_this_method": false}, "notes_on_the_results": {"notes": ["Relaxing moves the nearest atoms: 12 Cd by 0.02 Å inwards; 2 Tb by 0.14 Å inwards.", "A learned potential (PET-OMat) gave DFT its first guess, and found no other low minimum by pushing the atoms around this vacancy.", "The remaining notes are on the crystal's structure and ground state.", "The magnetic order is undecided, since the lowest states are too close to rank with confidence. DFT often gives a metal weak moments, outside its 4f shells, that the real one lacks, so this one's may not be real. In the real crystal, ordered 4f spins can induce such weak moments, and set their order."]}, "run_times": {"this_property": ["The learned potential PET-OMat, relaxations of a supercell with a vacancy (47 atoms, 1 defect position): 28 s on 16 vCPUs (AMD EPYC).", "Our DFT code, r²SCAN relaxation in a fixed cell, 3 runs (18 k-points, spin-polarised, 4 steps): from 71 s (48 atoms) to 93 s (47 atoms) on 16 vCPUs (AMD EPYC), summing to 4.2 min.", "Our DFT code, r²SCAN single point, 3 runs (3 atoms, spin-polarised): from 9 s (288 k-points) to 26 s (2,880 k-points) on 4 vCPUs (AMD EPYC), summing to 44 s.", "Our DFT code, r²SCAN single point, 2 runs (47 atoms, spin-polarised): 78 s (18 k-points) and 5.6 min (180 k-points) on 16 vCPUs (AMD EPYC).", "Together these used 3.1 vCPU-hours.", "Its runs, timed or not, include those on the perfect crystal, but not any shared ones behind its element's energy."]}}